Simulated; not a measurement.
{"fragment": "TaCp(CO)", "formula": "TaC6H5O", "abbreviations": {"Cp": "cyclopentadienyl, C5H5"}, "face": "ε-TaN(10-11)", "about": "Part of a network of reactions for the thermal atomic layer deposition of TaN on itself. The slab was cut from the crystal at rev-vdW-DF2's lattice (a = 5.210, c = 2.913 Å), and is 9.2 Å thick, with its lowest 58% of atoms held and N outermost. In rev-vdW-DF2 it had the lowest surface energy of 12 endings with the film's own formula, of 4 low-index faces that aren't polar, each in its smallest cell. In rev-vdW-DF2's tests of this slab with Cl, CO and an adatom, a finer k-mesh than the energies' moved an energy of adsorption by up to 0.02 eV (0.7%), a wider cell (where the site was the same) by 0.006 eV (0.3%), and more held layers by 0.03 eV (1.1%), where the percentages are of those energies' mean size. Vibrations are taken on a rigid slab, so by the reduced mass the stretch of a bond to one of its N, other than H's, can be a quarter or more too low. The film is taken to be this form of the crystal, though it may grow in another, or be amorphous.", "method": "Plane-wave PAW DFT. rev-vdW-DF2 made the structures and vibrations, from starts that learned potentials proposed, and r²SCAN+rVV10, optB88-vdW and RPBE are single points on those structures. optB88-vdW is close kin to rev-vdW-DF2, so their agreement shows little, and RPBE has no dispersion, so it binds large fragments too weakly. A star marks what is adsorbed. Each fragment is alone in its cell on a clean face, where a film that grows is crowded and rough. Energies are electronic, with no zero-point energy unless they say so. The slab is Ta48N48, with its lowest 56 atoms held, in a cell of 1.12 nm² by 25 Å, with a dipole correction. Its k-mesh is 2×2 shifted for structures and 3×3 shifted for energies, which are extrapolated from a Gaussian smearing of 0.2 eV. Each energy had a search for lower electronic states. rev-vdW-DF2's also tested for a magnet, and the other methods have spin only where it found one. Free molecules and solids were relaxed in rev-vdW-DF2 too, in cells and meshes of their own, and each method has one cutoff for them and the slab. Atoms count as bonded within 1.22 times the sum of their covalent radii plus 0.1 Å, and hollows of different stacking aren't told apart. Wavenumbers are with the slab held still, so by the reduced mass the stretch of a bond to one of its atoms is too low, by up to about half where that atom is much the lighter.", "search": "The learned potential PET-MAD relaxed 112 starts, which were made by docking it at random sites. It then tried 96 changes to the lowest. Another learned potential relaxed 144 more starts. DFT relaxed 3 of the proposed structures.", "known_errors": ["Against 9 binding energies of H, O and small molecules on Ru, Rh and Ir, derived from measurements, the mean absolute error was 0.33 eV (29% of the mean size) in rev-vdW-DF2, 0.49 (43%) in r²SCAN+rVV10, 0.33 (29%) in optB88-vdW and 0.29 (25%) in RPBE. In rev-vdW-DF2, all of them were too strong. RPBE's error is mostly that of NH₃ and two alkanes, which it binds too weakly or not at all. In rev-vdW-DF2, 7 differences between them of over 0.2 eV (0.61 on average) were 25% off, and 100% had the right sign. So rev-vdW-DF2 missed our pass mark (0.2 eV and 25%, with differences under 50% off and 85% right in sign). Trends between faces are barely tested. No measured case had a halogen, a precursor or a large ligand, or was on Mo or a compound.", "In all 26 whole reactions that were checked against tabulated enthalpies (of metal halides, carbonyls and RuO₄), all four methods put the way from the gaseous precursor to the film too far uphill, by a mean 1.6 to 1.9 eV a molecule (47% to 57% of the mean size). Their spread doesn't show this error, and how it's shared among the steps is unknown.", "A random 75 early fragments were searched again, about three times as hard and from another seed. In rev-vdW-DF2 that found a state over 0.1 eV lower (3% of a mean formation energy) in 6 of them, by at most 0.8 eV. The larger ones among them had had about 50 to 65 starts on PET-MAD, where later ones have 112."], "first_starts_that_became_something_else_on_PET-MAD": {"TaH(cyclo[CCHCHCHCH])(CO)*": 11, "Ta(Cp)* + CO*": 4, "Ta(cyclo[CCHCHCHCH])(HCO)*": 1, "TaOCpC*": 1}, "formation_energy_eV": {"reaction": "Ta(solid) + 6 CH4(g) + H2O(g) → TaCp(CO)* + 10.5 H2(g)", "rev-vdW-DF2": 3.64, "r²SCAN+rVV10": 4.29, "optB88-vdW": 3.5, "RPBE": 5.77, "range": "2.27 eV, 53% of their mean size (0.79 eV without RPBE)", "signs": "agree"}, "in_rev-vdW-DF2": {"bonded": "Ta to 2 N and 3 Ta; C to 2 Ta; O to 2 Ta", "bonds_to_the_slab_Å": {"Ta1–N(s)": [2.03, 2.17], "Ta1–Ta(s)": [2.93, 2.98, 3.02], "C12–Ta(s)": [2.25, 2.33], "O13–Ta(s)": [2.15, 2.22]}, "own_bonds_Å": {"Ta1–C2": 2.44, "Ta1–C4": 2.46, "C2–C4": 1.43, "Ta1–C6": 2.46, "C4–C6": 1.42, "Ta1–C8": 2.41, "C6–C8": 1.42, "Ta1–C10": 2.4, "C2–C10": 1.42, "C8–C10": 1.43, "Ta1–C12": 1.99, "C12–O13": 1.36}, "bader_charge_e": -0.18, "bader_charges_e": {"Ta1": 1.84, "C2": -0.16, "C4": -0.17, "C6": -0.14, "C8": -0.15, "C10": -0.17, "C12": -0.41, "O13": -1.14}, "work_function_eV": {"clean": 4.28, "with_it": 3.81}, "d_band_centre_of_the_bonded_atoms_when_clean_eV": 0.98, "largest_move_of_a_slab_atom_Å": 0.18, "wavenumbers_cm-1": "45 55 74 120 144 165 290 303 308 314 358 445 522 592 602 606 766 801 808 827 829 870 893 995 1000 1044 1052 1108 1134 1243 1343 1352 1412 1415 3120 3130 3139 3143 3155", "poses_and_their_eV_above_it_on_the_structures_mesh": [["Ta to 2 N and 3 Ta; C to 2 Ta; O to 2 Ta", 0.0], ["Ta to 2 N and 4 Ta; C to 2 Ta; O to 1 Ta", 0.08]], "structure_Å": "Ta1 0.00 0.00 1.15; C2 -1.34 1.22 2.77; H3 -2.36 1.53 2.52; C4 -0.16 1.99 2.58; H5 -0.12 3.00 2.17; C6 0.95 1.23 3.05; H7 1.99 1.54 3.03; C8 0.45 -0.01 3.51; H9 1.05 -0.83 3.91; C10 -0.97 -0.03 3.34; H11 -1.64 -0.83 3.61; C12 1.55 -1.20 0.80; O13 2.90 -1.30 0.67; Ta(s) -1.78 0.46 -1.24; Ta(s) 0.22 -2.23 -0.82; N(s) 0.27 1.05 -0.73; Ta(s) 2.38 0.43 -0.51; N(s) -1.34 -1.17 0.17; Ta(s) 3.62 -2.24 -1.21"}, "run_times": ["a search for a fragment's poses with the learned potential PET-MAD (109 atoms): 1,144 s on 16 vCPUs (AMD EPYC).", "relaxations with a learned potential, and not DFT (109 atoms): 32 s on one shared H100.", "rev-vdW-DF2 relaxation of a slab, 4 runs (96 to 109 atoms): 72 to 1,012 s each on 16 vCPUs (AMD EPYC, Intel Xeon).", "rev-vdW-DF2 single point on a slab, with a search for lower electronic states, 4 runs (96 to 109 atoms): 51 to 1,160 s each on 16 vCPUs (Intel Xeon).", "r²SCAN+rVV10 single point on a slab, with a search for lower electronic states, 2 runs (96 to 109 atoms): 514 to 573 s each on 16 vCPUs (AMD EPYC, Intel Xeon).", "optB88-vdW single point on a slab, with a search for lower electronic states, 2 runs (96 to 109 atoms): 78 to 199 s each on 16 vCPUs (AMD EPYC, Intel Xeon).", "RPBE single point on a slab, with a search for lower electronic states, 2 runs (96 to 109 atoms): 85 to 153 s each on 16 vCPUs (AMD EPYC, Intel Xeon).", "rev-vdW-DF2 force constants of an adsorbate by finite differences in the DFT code, 3 runs (109 atoms): 780 to 2,190 s each on 16 vCPUs (AMD EPYC, Intel Xeon)."]}